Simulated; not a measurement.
{"formula": "ZrV2", "space_group": "Fd-3m", "property": "relaxed structure and ground state", "method": {"name": "vdW-DF2", "program": "VASP 6.6.1", "in_general": "The crystal is relaxed with density functional theory in VASP, a plane-wave PAW code, using vdW-DF2, a nonlocal van der Waals functional, with spin. DFT starts from a learned potential's guess (PET-MAD or PET-OMat) where that lies near the starting structure, and from the starting structure too where the guess goes far. A few collinear magnetic orders are tried wherever a moment survives, and the relaxation keeps the starting symmetry unless such an order lowers it. All this is at 0 K, for perfectly ordered crystals, without zero-point energy, spin–orbit coupling or a Hubbard U. VASP gives the energies, forces and stresses, and our own optimiser moves the atoms and the cell, with the stress corrected for the finite cutoff."}, "values": {"volume_Å3_per_atom": 17.4, "density_g_per_cm3": 6.14, "formation_energy_eV_per_atom": 0.039, "band_gap_eV": 0.0, "magnetic_order": "none"}, "structure": {"origin_choice": 2, "cell": {"a": 7.475}, "sites": [["Zr", "8a", 0.125, 0.125, 0.125], ["V", "16d", 0.5, 0.5, 0.5]], "relaxed_in": "vdW-DF2", "starting_structure": "a measured one from the Crystallography Open Database", "before_relaxation": {"space_group": "Fd-3m", "origin_choice": 2, "cell": {"a": 7.439}, "sites": [["Zr", "8a", 0.125, 0.125, 0.125], ["V", "16d", 0.5, 0.5, 0.5]]}}, "measured": ["Measured at an unlisted temperature: a = 7.439 Å (Physica Status Solidi, Sectio A: Applied Research 31, 655, 1975; COD 1539828). The relaxed volume is 1.5% larger."], "notes_on_the_results": {"notes": ["Relaxed ZrV₂: space group Fd-3m, 6 atoms in the primitive cell, 17.40 Å³ per atom, 6.14 g/cm³", "Neighbours: Zr has 12 V at 3.10 Å and 4 Zr at 3.24 Å. V has 6 V at 2.64 Å and 6 Zr at 3.10 Å [icosahedron].", "Formation energy: 0.039 eV per atom, from hcp Zr (space group P6_3/mmc) and bcc V (space group Im-3m).", "Magnetism: no moments. No lower state came from starting with parallel or opposed spins.", "Band gap (vdW-DF2): none, so it is a metal. The density of states at the Fermi level, averaged over about 0.1 eV, is 2.16 per eV per atom."]}, "run_times": {"this_calculation": ["VASP, vdW-DF2 single point, 10 runs: from 43 s (6 atoms, 4×4×4 k-mesh, spin-polarised, light settings) to 5.3 min (12 atoms, 108 k-points, spin-polarised, light settings) on 16 vCPUs, summing to 18 min.", "The learned potential PET-OMat, finite-difference Hessian to precondition DFT's relaxation (6 atoms): 8 s on 4 vCPUs (Intel Xeon).", "VASP, vdW-DF2 relaxation (6 atoms, 6×6×6 k-mesh, 3 steps): 1.7 min on 16 vCPUs (AMD EPYC).", "VASP, vdW-DF2 single point with band energies (6 atoms, 432 k-points, bands at 45 k-points): 79 s on 16 vCPUs (Intel Xeon).", "Together these used 5.6 vCPU-hours."]}}